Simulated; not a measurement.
{"formula": "TmMn2Ge2", "space_group": "I4/mmm", "property": "Bader charges", "method": {"name": "r²SCAN, with Bader's analysis of the density", "program": "our DFT code", "known_error": "In our tests on ten compounds of lanthanides with 4f in the core, our DFT code's charge on the lanthanide was 0.03 to 0.08 e higher than VASP's, and no other element's differed by more."}, "notes": ["A Bader charge is not an oxidation state: in a salt it's usually smaller, and in an alloy it also counts how the atoms share the space.", "Our own script averages the atoms' charges, and gives any maximum of the density on a bond between two like atoms of a non-metal or metalloid to those atoms.", "Electrons between the atoms, as in an electride, count as an atom's unless the density has a maximum there.", "The remaining notes are on the crystal's structure and ground state.", "Tm is calculated as trivalent, with its 4f electrons held in the core, so their moment and levels are left out. Its PAW file is pslibrary's, regenerated with an added f projector that was set by agreement with VASP.", "r²SCAN can give a metal moments that are too large, or that the real one lacks, and can choose the wrong order.", "r²SCAN's large moments on Mn made several metals' volumes over 5% too large in our tests."], "caution": "The crystal's structure or ground state is in some doubt; see the notes after the results.", "values": {"mean_charges_e": {"Tm": 1.64, "Mn": 0.39, "Ge": -1.21}, "mean_basin_volumes_Å3": {"Tm": 16.3, "Mn": 13.8, "Ge": 22.1}}, "structure": {"cell": {"a": 4.033, "c": 10.839}, "sites": [["Tm", "2a", 0, 0, 0], ["Mn", "4d", 0, 0.5, 0.25], ["Ge", "4e", 0, 0, 0.3854]], "relaxed_in": "r²SCAN", "starting_structure": "a calculated one from the Materials Project"}, "ground_state": {"method": "r²SCAN", "program": "our DFT code", "energy_above_hull_meV_per_atom": 0, "magnetic_order_without_4f_moments": "antiferromagnetic"}, "notes_on_the_results": {"notes": ["The remaining notes are on the crystal's structure and ground state.", "In its magnetic order, a distortion shifts atoms by up to 0.03 Å, which is averaged out in the structure that is given."]}, "run_times": {"this_property": ["Our DFT code, r²SCAN single point with Bader charges (20 atoms, 400 k-points, spin-polarised): 54 s on 16 vCPUs (AMD EPYC)."]}}